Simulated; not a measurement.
{"formula": "Li4Ni3Mn3Te2O16", "space_group": "Cm", "property": "electric field gradients and quadrupole couplings", "method": {"name": "r²SCAN+U (U = 2.4 eV on Ni and 1.7 eV on Mn)", "program": "our DFT code", "known_error": "In our tests on 74 crystals, none a known magnet or with a U, 83 quadrupole couplings lay typically 10% from the measured ones, but small ones can be far off, and in four salts with nearly degenerate d orbitals Fe's Mössbauer splittings were mostly 1.6 to 3 times too large."}, "notes": ["The gradients are for atoms at rest. Vzz is the tensor's principal value of largest size. A coupling is the size of eQVzz/h, for the isotope's tabulated quadrupole moment Q (Stone, IAEA, INDC(NDS)-0833, 2021). A site's number counts its element's sites in the structure's order.", "Spin–orbit coupling is left out, which can move the gradients at and beside Te. In our tests it moved some heavy elements' by next to nothing, and Bi's in Bi₂Se₃ by over half.", "The gradients are those of the magnetic state, whose order, uneven filling of the orbitals or slight distortion can give a site a gradient or an asymmetry that the structure's symmetry forbids. Where it makes a site's atoms differ, the largest is given. An NQR line leaves out the hyperfine field of that order, which would split it.", "The remaining notes are on the crystal's structure and ground state.", "In our tests on oxides, the gap in r²SCAN with a U missed measured ones by 0.5 eV on average, and was about as often too wide as too narrow.", "r²SCAN+U can choose the wrong magnetic order, or give one to a crystal that really has none."], "caution": "Some of these results are doubtful; see the notes after them.", "values": {"sites": {"Li1": {"Vzz_1e21_V_per_m2": -0.18, "asymmetry": 0.16, "isotope": "7Li", "quadrupole_coupling_size_MHz": 0.175, "highest_NQR_line_MHz": 0.088}, "Li2": {"Vzz_1e21_V_per_m2": -0.099, "asymmetry": 0.46, "isotope": "7Li", "quadrupole_coupling_size_MHz": 0.095, "highest_NQR_line_MHz": 0.049}, "Li3": {"Vzz_1e21_V_per_m2": 0.007, "asymmetry": 0.99, "isotope": "7Li", "quadrupole_coupling_size_MHz": 0.0064, "highest_NQR_line_MHz": 0.0037}, "Li4": {"Vzz_1e21_V_per_m2": 0.07, "asymmetry": 0.85, "isotope": "7Li", "quadrupole_coupling_size_MHz": 0.068, "highest_NQR_line_MHz": 0.038}, "Ni1": {"Vzz_1e21_V_per_m2": -5.38, "asymmetry": 0.18, "isotope": "61Ni", "quadrupole_coupling_size_MHz": 21.1, "highest_NQR_line_MHz": 10.6}, "Ni2": {"Vzz_1e21_V_per_m2": -9.08, "asymmetry": 0.54, "isotope": "61Ni", "quadrupole_coupling_size_MHz": 35.6, "highest_NQR_line_MHz": 18.6}, "Mn1": {"Vzz_1e21_V_per_m2": -13.2, "asymmetry": 0.05, "Vzz_axis": "towards a neighbouring O", "isotope": "55Mn", "quadrupole_coupling_size_MHz": 105, "highest_NQR_line_MHz": 31.5}, "Mn2": {"Vzz_1e21_V_per_m2": -1.16, "asymmetry": 0.47, "Vzz_axis": "at 70° to its shortest bond (to O)", "isotope": "55Mn", "quadrupole_coupling_size_MHz": 9.29, "highest_NQR_line_MHz": 2.68}, "Te1": {"Vzz_1e21_V_per_m2": -7.51, "asymmetry": 0.32}, "Te2": {"Vzz_1e21_V_per_m2": -7.97, "asymmetry": 0.01}, "O1": {"Vzz_1e21_V_per_m2": -4.33, "asymmetry": 0.59, "isotope": "17O", "quadrupole_coupling_size_MHz": 2.68, "highest_NQR_line_MHz": 0.758}, "O2": {"Vzz_1e21_V_per_m2": 4.44, "asymmetry": 0.83, "isotope": "17O", "quadrupole_coupling_size_MHz": 2.75, "highest_NQR_line_MHz": 0.748}, "O3": {"Vzz_1e21_V_per_m2": 13.0, "asymmetry": 0.28, "isotope": "17O", "quadrupole_coupling_size_MHz": 8.04, "highest_NQR_line_MHz": 2.37}, "O4": {"Vzz_1e21_V_per_m2": 4.46, "asymmetry": 0.42, "isotope": "17O", "quadrupole_coupling_size_MHz": 2.76, "highest_NQR_line_MHz": 0.802}, "O5": {"Vzz_1e21_V_per_m2": 11.2, "asymmetry": 0.1, "isotope": "17O", "quadrupole_coupling_size_MHz": 6.94, "highest_NQR_line_MHz": 2.08}, "O6": {"Vzz_1e21_V_per_m2": 10.7, "asymmetry": 0.05, "isotope": "17O", "quadrupole_coupling_size_MHz": 6.61, "highest_NQR_line_MHz": 1.98}, "O7": {"Vzz_1e21_V_per_m2": -3.93, "asymmetry": 0.48, "isotope": "17O", "quadrupole_coupling_size_MHz": 2.43, "highest_NQR_line_MHz": 0.701}, "O8": {"Vzz_1e21_V_per_m2": 13.2, "asymmetry": 0.26, "isotope": "17O", "quadrupole_coupling_size_MHz": 8.19, "highest_NQR_line_MHz": 2.42}, "O9": {"Vzz_1e21_V_per_m2": 12.2, "asymmetry": 0.51, "isotope": "17O", "quadrupole_coupling_size_MHz": 7.56, "highest_NQR_line_MHz": 2.17}, "O10": {"Vzz_1e21_V_per_m2": 8.93, "asymmetry": 0.28, "isotope": "17O", "quadrupole_coupling_size_MHz": 5.53, "highest_NQR_line_MHz": 1.63}, "O11": {"Vzz_1e21_V_per_m2": -8.23, "asymmetry": 0.97, "isotope": "17O", "quadrupole_coupling_size_MHz": 5.09, "highest_NQR_line_MHz": 1.35}, "O12": {"Vzz_1e21_V_per_m2": 11.9, "asymmetry": 0.39, "isotope": "17O", "quadrupole_coupling_size_MHz": 7.38, "highest_NQR_line_MHz": 2.15}}}, "structure": {"cell": {"a": 10.179, "b": 5.863, "c": 9.588, "beta": 91.29}, "sites": [["Li", "2a", 0, 0, 0], ["Li", "2a", 0.0022, 0, 0.5057], ["Li", "2a", 0.3304, 0, 0.4336], ["Li", "2a", 0.6621, 0, 0.9251], ["Ni", "2a", 0.8283, 0, 0.2316], ["Ni", "4b", 0.4192, 0.2453, 0.7288], ["Mn", "2a", 0.1749, 0, 0.7313], ["Mn", "4b", 0.0834, 0.2538, 0.2296], ["Te", "2a", 0.3365, 0, 0.999], ["Te", "2a", 0.6725, 0, 0.5039], ["O", "2a", 0.0091, 0, 0.3157], ["O", "2a", 0.0145, 0, 0.8164], ["O", "2a", 0.1773, 0, 0.104], ["O", "2a", 0.3246, 0, 0.6307], ["O", "2a", 0.481, 0, 0.8737], ["O", "2a", 0.5161, 0, 0.3842], ["O", "2a", 0.6537, 0, 0.1331], ["O", "2a", 0.8366, 0, 0.6023], ["O", "4b", 0.0958, 0.2505, 0.6136], ["O", "4b", 0.2378, 0.2761, 0.3686], ["O", "4b", 0.2538, 0.2168, 0.8635], ["O", "4b", 0.4149, 0.2473, 0.1058]], "relaxed_in": "r²SCAN+U (U = 2.4 eV on Ni and 1.7 eV on Mn)", "starting_structure": "a calculated one from the Materials Project"}, "ground_state": {"method": "r²SCAN+U", "program": "our DFT code", "energy_above_hull_meV_per_atom": 11, "magnetic_order": "ferrimagnetic", "kind_of_order_is_decided_in_this_method": false}, "notes_on_the_results": {"notes": ["By Löwdin's projections, Mn1's d orbitals hold 4.98 electrons, and dxy + dx²−y² − (dxz + dyz)/2 − dz² is −0.16, with z along the axis of Vzz; Mn2's d orbitals hold 5.04 electrons, and dxy + dx²−y² − (dxz + dyz)/2 − dz² is −0.23, with z along the axis of Vzz. These counts move charge from anions to cations, so they compare only between sites with like neighbours, and to about 0.03 electron. A positive imbalance makes Vzz more positive, but uneven p orbitals, which aren't counted, often outweigh it.", "The gradient at Ni1 and Ni2 is less sure than the known error says. In our repeats of gradients over 0.3 × 10²¹ V/m² that passed our other checks, our DFT code's and VASP's sizes differed by over a quarter at 17 of 48 sites of Ni and 12 of 44 of Ir, against 4% of all others.", "Where the asymmetry is near 1, Vzz's sign and axis say little.", "The remaining notes are on the crystal's structure and ground state.", "The magnetic order is undecided, since the lowest states are too close to rank with confidence.", "The gap depends on the order: in r²SCAN+U and on the same k-points, another state, with opposed spins and no net moment, has a gap that is 0.08 eV wider.", "The electrons with a U may settle in several states, and this is the lowest that a search found in this cell."]}, "run_times": {"this_property": ["Our DFT code, r²SCAN+U single point with electric field gradients (28 atoms, 160 k-points, spin-polarised): 2.2 min on 16 vCPUs (Intel Xeon).", "Our DFT code, r²SCAN+U single point (28 atoms, 160 k-points, spin-polarised): 3.3 min on 16 vCPUs (Intel Xeon).", "Together these used 88 vCPU-minutes."]}}